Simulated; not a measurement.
{"formula": "Na3Mg2US6", "space_group": "C2/m", "property": "refractive index and optical absorption", "method": {"name": "r²SCAN by independent particles, moved to HSE06's gap, without excitons, local fields, phonons or spin–orbit coupling", "program": "dft", "known_error": "We have no test on magnets, and in our tests on 54 other crystals with direct gaps over 1.2 eV, it missed the refractive index measured below the gap by 3% on average."}, "notes": ["In a magnet one shift for all transitions is crude, and those within an ion's own shell, which colour many such crystals, are missing. With uranium, spin–orbit coupling could lower the edge by anything from almost nothing to about 1.2 eV, and no value from this spectrum is corrected for that. If p, d or f levels of uranium form a band edge, spin–orbit coupling mixes them, which can brighten a weak or forbidden transition, though not one that parity forbids, and can shrink the spread between polarisations. r²SCAN misplaces the f levels of uranium, so the transitions from or to them are unreliable.", "Spin–orbit coupling, which is left out, splits a partly filled f shell, and may change the gap and this spectrum markedly.", "The onsets share the error of HSE06's gap. We have no test on such magnets, and in our tests on four magnetic dioxides of actinides HSE06 missed the measured gap by 0.3 eV on average.", "The remaining notes are on the crystal's structure and ground state.", "A partly filled 5f shell has several states in r²SCAN, and a calculation can end in one that is up to 0.1 eV per atom above the lowest, with another gap and another ranking of the magnetic orders.", "The ground state's moments on uranium are the spins alone, without the orbital moments that spin–orbit coupling brings. The real moments on uranium, and their order, may be quite different, or they may vanish.", "r²SCAN puts the filled 5f levels of uranium too high and the empty ones too low, so the real gap may be much wider than r²SCAN's.", "With spin–orbit coupling a gap in r²SCAN is usually too narrow, so it needn't be nearer the real one than the gap without.", "r²SCAN can choose the wrong magnetic order, or give one to a crystal that really has none."], "caution": "Some of these results are doubtful; see the notes after them.", "structure": {"cell": {"a": 6.594, "b": 11.422, "c": 6.957, "beta": 108.4}, "sites": [["Na", "2a", 0, 0, 0], ["Na", "4g", 0, 0.3323, 0], ["Mg", "4h", 0, 0.1666, 0.5], ["U", "2d", 0, 0.5, 0.5], ["S", "4i", 0.2414, 0, 0.72], ["S", "8j", 0.2395, 0.3338, 0.7207]], "relaxed_in": "r²SCAN", "starting_structure": "a calculated one from the Alexandria database"}, "values": {"refractive_index_at_long_wavelengths": 2.19, "electronic_permittivity": 4.78, "refractive_index_at_589_nm": 2.29, "refractive_index_at_589_nm_by_polarisation": {"perpendicular to the ab plane": 2.2, "along b": 2.32, "along a": 2.33}, "birefringence_at_long_wavelengths": 0.099, "birefringence_at_589_nm": 0.126, "abbe_number": 15, "onset_of_direct_absorption_at_1_per_μm_eV": 3.62, "onset_above_band_gap_eV": 0.66, "onset_of_direct_absorption_at_10_per_μm_eV": 3.7, "direct_absorption_at_589_nm_per_μm": 0, "efficiency_of_an_ideal_solar_cell_0.5_μm_thick_by_direct_absorption_percent": 1.7}, "ground_state": {"method": "r²SCAN", "program": "dft", "energy_above_hull_meV_per_atom": 0, "magnetic_order": "antiferromagnetic", "kind_of_order_is_decided_in_this_method": false}, "notes_on_the_results": {"notes": ["Every transition is moved up by 1.39 eV, which makes the least direct gap 2.98 eV, as in HSE06. The band gap in HSE06 is 2.96 eV, and without phonons nothing is absorbed between the two.", "The transition across r²SCAN's least direct gap is forbidden or nearly so: its Kane energy 2|p|²/m is under 0.01 eV. The first transition at that point whose mean Kane energy is 1 eV or more lies 2.87 eV higher.", "Direct absorption that is under 1 per μm, but can still matter in a thick piece, begins at the least direct gap of 2.98 eV.", "Some polarisation reaches 1 per μm at 3.06 eV, but from 3.08 to 3.60 eV none does, and only at 3.74 eV do they all. The first polarisation lies along a and the last perpendicular to the ab plane, 89° apart. In between, the strongest absorption falls back to 0.00 per μm, at 3.53 eV.", "Up to 10 eV, the mean ε₂, smoothed by 0.1 eV, has peaks of 4.9 at 4.2 eV, 3.8 at 4.9 eV, 5.7 at 6.8 eV and 7.1 at 8.4 eV.", "Sunlight (AM1.5G) offers 2.1 mA/cm² above the band gap of 2.96 eV, of which a film 500 nm thick on a mirror, with no reflection at its front, absorbs 0.7. With only the radiative loss of a perfect absorber with that gap, a film's efficiency would be 1.7%.", "A weaker band lies below the main absorption, and the onset at 1 per μm may be either's.", "The remaining notes are on the crystal's structure and ground state.", "The magnetic order is undecided, since the lowest states are too close to rank with confidence.", "The gap depends on the order: in r²SCAN and on the same k-points, another state, with a net moment of 1.0 μB per formula unit, has a gap that is 0.07 eV narrower."]}, "run_times": {"this_property": ["HSE06 single point with band energies, 2 runs (24 atoms, 24 k-points, bands at 9 k-points, spin-polarised): 8.4 to 13 min each on 32 vCPUs (Intel Xeon).", "PBEsol+U single point, 2 runs (24 atoms, 9 k-points, spin-polarised): 32 to 38 s each on 4 vCPUs (Intel Xeon).", "PBEsol+U search for the lowest filling of the orbitals (24 atoms, 9 k-points, spin-polarised, light settings): 23 s on 4 vCPUs (Intel Xeon).", "r²SCAN single point with independent-particle optics, 2 runs (24 atoms, 96 k-points, spin-polarised): 60 s (1 k-point for the optics, 63 empty bands) and 81 min (119 empty bands, k·p interpolation between the k-points) on 16 vCPUs (Intel Xeon).", "Together these used 33 vCPU-hours."]}}